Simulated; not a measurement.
{"formula": "SrCo2GeAs", "space_group": "I4mm", "property": "relaxed structure and formation energy", "method": {"name": "r²SCAN", "program": "dft", "known_error": "On magnetic metals in our tests, it missed measured formation enthalpies by 0.08 eV per atom and volumes by 2% on average. Its competing phases and elements may have used any of our builds. Put on one zero, their energies agreed within 0.13 meV per atom in nine of ten, but about one magnetic run in fifty ended in another state."}, "notes": ["A learned potential took the relaxation's first steps, and DFT finished it. No distortion of lower symmetry was looked for, except any that an order of spins or orbitals brings, so the crystal may be unstable against one.", "The hull is built from a list of measured and predicted phases of these elements, in the same method. Most of those were relaxed by a learned potential and then loosely by DFT, which in a few left the potential's cell as it was.", "In our tests the cohesive energies of 22 transition metals missed by 0.4 eV per atom on average, and a compound carries its elements' errors in proportion.", "The states at the Fermi level are averaged over about 0.1 eV.", "Our list of phases has no other structure of this formula, so none was compared.", "r²SCAN puts the magnetic metals Cr, Fe and Co too low in energy beside many of their compounds, so one that has been made can seem unstable, most of all where that element is among its competing phases. In our tests, the formation energies of CoSb, Co₂P, Zr₂Co, HfCo₂, FeGe, FeSi and Cr₃Si lay about 0.1 to 0.2 eV per atom above measured ones, but those of Pt's alloys with Cr or Fe (CrPt₃, FePt, FePt₃ and Fe₃Pt) lay about as far below.", "r²SCAN can give a metal moments that are too large, or that the real one lacks, and can choose the wrong order."], "caution": "Some of these results are doubtful; see the notes after them.", "structure": {"cell": {"a": 4.044, "c": 10.887}, "sites": [["Sr", "2a", 0, 0, 0], ["Co", "4b", 0, 0.5, 0.2473], ["Ge", "2a", 0, 0, 0.3531], ["As", "2a", 0, 0, 0.6417]], "relaxed_in": "r²SCAN", "before_relaxation": {"source": "a calculated one from the Open Quantum Materials Database", "space_group": "I4mm", "cell": {"a": 3.964, "c": 11.488}, "sites": [["Sr", "2a", 0, 0, 0], ["Co", "4b", 0, 0.5, 0.246], ["Ge", "2a", 0, 0, 0.3529], ["As", "2a", 0, 0, 0.638]]}}, "values": {"formation_energy_eV_per_atom": -0.485, "energy_above_hull_meV_per_atom": 80, "cohesive_energy_eV_per_atom": 4.08, "band_gap_eV": 0.0, "states_at_fermi_level_per_eV_per_atom": 0.44, "unenhanced_sommerfeld_coefficient_mJ_per_K2_per_mol_of_atoms": 1.04, "density_g_per_cm3": 6.58, "volume_Å3_per_atom": 17.81, "magnetic_order": "antiferromagnetic", "kind_of_order_is_decided_in_this_method": true, "net_moment_μB_per_formula_unit": 0.0, "dimensions_of_bonding": 3, "is_polar": true, "nearest_neighbours_Å": {"Co–As": 2.33, "Co–Ge": 2.33, "Sr–As": 3.25}, "neighbours": {"Sr": "4 As at 3.25 Å and 4 Ge at 3.28 Å [1 more As at 3.90 Å]", "Co": "2 As at 2.33 Å, 2 Ge at 2.33 Å and 4 Co at 2.86 Å", "Ge": "4 Co at 2.33 Å, 1 As at 3.14 Å and 4 Sr at 3.28 Å [4 more As at 3.67 Å]", "As": "4 Co at 2.33 Å, 1 Ge at 3.14 Å and 4 Sr at 3.25 Å"}, "shortest_distances_of_other_pairs_Å": {"Sr–Co": 3.37}, "lowest_mixture_of_other_formulas": [{"formula": "Sr4GeAs4", "space_group": "P-43n", "share_of_atoms": 0.45, "formation_energy_eV_per_atom": -1.186, "structure_is_from": "the Materials Project"}, {"formula": "CoGe", "space_group": "Pnma", "share_of_atoms": 0.3, "formation_energy_eV_per_atom": -0.104, "structure_is_by_analogy": true}, {"formula": "Co", "share_of_atoms": 0.25}], "energy_above_that_mixture_meV_per_atom": 80}, "notes_on_the_results": {"notes": ["Through its 4 As, Sr shares edges with 4 Sr, and corners with 4 Sr (Sr–As–Sr 123°). That count leaves out Co and Ge.", "The formation energy is relative to fcc Sr (ferromagnetic in r²SCAN, unlike the real metal; the moments lower that metal by about 8 meV per Sr atom), ferromagnetic fcc Co (lower in r²SCAN than its usual form), diamond Ge and black As (not its usual form).", "In its magnetic order, a distortion strains the crystal by up to 1.4%, which is averaged out in the structure that is given."]}, "run_times": {"relaxation_and_ground_state": ["The learned potential PET-OMat, first guess at the structure, which DFT may not use (5 atoms): 9 s on 4 vCPUs (AMD EPYC).", "r²SCAN single point, 11 runs: from 8 s (5 atoms, 100 k-points, spin-polarised) to 35 s (5 atoms, 972 k-points, spin-polarised) on 4 vCPUs (AMD EPYC), summing to 4.4 min.", "r²SCAN single point, 7 runs (spin-polarised): from 14 s (10 atoms, 576 k-points) to 33 s (20 atoms, 128 k-points, light settings) on 16 vCPUs (AMD EPYC), summing to 2.6 min.", "r²SCAN relaxation (5 atoms, 400 k-points, spin-polarised, 6 steps): 26 s on 4 vCPUs (AMD EPYC).", "r²SCAN relaxation, 4 runs (10 atoms, spin-polarised): from 20 s (240 k-points, 6 steps) to 34 s (576 k-points, 4 steps) on 16 vCPUs (AMD EPYC), summing to 1.7 min.", "r²SCAN single point with band energies (10 atoms, 576 k-points, bands at 207 k-points, spin-polarised): 43 s on 16 vCPUs (AMD EPYC).", "Together these used 1.7 vCPU-hours."]}}